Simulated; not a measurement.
{"formula": "IrAl", "space_group": "Pm-3m", "property": "a calculation that gave no result", "of": {"calculation": "a search for hops corrected by DFT", "settings": {"ion": "Al", "by": "interstitial", "directions": 1}}, "method": {"name": "a search for hops corrected by DFT, for the crystal as relaxed in r²SCAN", "program": "UPET 0.3.1, and the DFT code"}, "caution": "Some of these results are doubtful; see the notes after them.", "structure": {"cell": {"a": 2.993}, "sites": [["Ir", "1a", 0, 0, 0], ["Al", "1b", 0.5, 0.5, 0.5]], "relaxed_in": "r²SCAN", "starting_structure": "a calculated one from the Materials Project"}, "ground_state": {"method": "r²SCAN", "program": "dft", "energy_above_hull_meV_per_atom": 0, "magnetic_order": "none"}, "notes_on_the_results": {"notes": ["No barrier is given for interstitial Al, since DFT didn't settle the saddle in 10 steps from the learned potential's structure. The search ran in the learned potential PET-MAD, in a supercell of 54 atoms that repeats every 9.0 Å, with the crystal's lattice held. The interstitial is neutral, since the crystal is a metal. As the potential relaxes it in this supercell, without DFT, the interstitial can rest in several forms. The lowest turned up only along one of the paths, and is at (0.00, 0.22, 0.22), with 3 Ir at 2.12 to 2.36 Å and 2 Al at 2.29 Å (1 atom of Ir has moved 1.2 Å). Form A, which is 0.14 eV higher, is a pair of Al atoms 2.11 Å apart that share one Al site. In r²SCAN, the form that turned up along a path is the lowest, and form A is 0.67 eV higher. Energies are counted from the interstitial's lowest form, and the potential's values, in the same supercell, are in brackets. Those, and the lengths of the hops, come from structures that the potential relaxed and DFT didn't. The hops calculated in r²SCAN are one in which 3 atoms move together, by 1.84, 1.05 and 1.05 Å, with its saddle at 0.73 eV (0.43); one in which 3 atoms move together, by 1.50, 1.05 and 1.05 Å, at 0.73 eV (0.44); one in which 3 atoms move together, by 2.37, 1.05 and 1.05 Å, at 0.81 eV (0.45). DFT's steps broke off before they had settled the saddle at 0.81 eV, so that energy is only the last step's, and is no result. The potential's own energies, on structures that it relaxed and DFT didn't, give 0.43 eV in this supercell. Taken as they stand, DFT's give a path in all three directions at 0.73 eV. That figure comes from a run that broke down, so it is no result. The potential's own figures are also in doubt, since the top of a hop that may decide the barrier changes from 0.45 to 0.09 eV between supercells of 54 and 216 atoms. Within one search, any second potential only recalculates the energies, with no atom moved, and its figures aren't given here.", "In hindsight, the atoms don't move in step in the hop whose moves are 2.37, 1.05 and 1.05 Å, though they're said to move together. At the top of its path, at least one of them has under a third of the fastest one's pace, for the length of its move."]}, "run_times": {"this_calculation": ["The learned potential PET-MAD, relaxations and nudged elastic bands for an interstitial's hops (55 atoms, at least 5 paths, minima and saddles relaxed again with 217 atoms): 5.5 min on 16 vCPUs (Intel Xeon).", "The learned potential PET-MAD, finite-difference Hessian to precondition DFT's steps, 5 runs (55 atoms): 31 to 56 s each on 4 vCPUs, summing to 3.2 min.", "r²SCAN single point, 21 runs (55 atoms, 5×5×5 k-mesh): 36 s to 3.4 min each on 16 vCPUs (AMD EPYC), summing to 52 min.", "Together these used 15 vCPU-hours."]}}